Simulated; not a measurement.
{"formula": "Na5MoO4N", "space_group": "Cmcm", "property": "lattice thermal conductivity", "of": {"temperature_K": 300}, "method": {"name": "harmonic phonons by finite displacements in r²SCAN", "program": "Our DFT code for the forces and phonopy 4.13 for the interpolation, with our own scripts for the force constants and sums", "known_error": "In our tests of r²SCAN, 11 of 136 crystals with a measured structure had an imaginary mode, and in 7 crystals whose lowest mode was at 20i to 73i cm⁻¹, VASP's lay within 9 cm⁻¹ of it."}, "notes": ["The remaining notes are on the crystal's structure and ground state.", "The gap in r²SCAN is typically 20 to 30% too narrow, by our tests."], "caution": "Some of these results are doubtful; see the notes after them.", "values": {"conductivity_W_per_m_K": null}, "structure": {"cell": {"a": 9.766, "b": 5.772, "c": 10.647}, "sites": [["Na", "4a", 0, 0, 0], ["Na", "8e", 0.3095, 0, 0], ["Na", "8g", 0.1883, 0.142, 0.25], ["Mo", "4c", 0, 0.7082, 0.25], ["O", "16h", 0.1376, 0.1958, 0.6274], ["N", "4c", 0, 0.4069, 0.25]], "relaxed_in": "r²SCAN", "starting_structure": "a calculated one from the Materials Project"}, "ground_state": {"method": "r²SCAN", "program": "our DFT code", "energy_above_hull_meV_per_atom": 0, "magnetic_order": "none"}, "notes_on_the_results": {"notes": ["No conductivity was calculated, since the Boltzmann equation needs every phonon to be real.", "There are imaginary modes at 3 of the 6 wavevectors that were calculated. The lowest calculated mode is 40i cm⁻¹ at Γ. It has 67% of its kinetic energy on Na, 17% on N and 10% on O. Na moves furthest. So the crystal would distort at 0 K, unless zero-point motion prevents it. Heat can make such a structure stable, which harmonic phonons can't show."]}, "run_times": {"this_property": ["Our DFT code, r²SCAN single point (22 atoms, 64 k-points): 18 s on 4 vCPUs (AMD EPYC).", "Our DFT code, r²SCAN single point, 88 runs: from 8 s (22 atoms, 64 k-points) to 34 s (44 atoms, 32 k-points) on 16 vCPUs (AMD EPYC), summing to 28 min.", "Our DFT code, r²SCAN DFPT permittivity and Born charges with their ground state (22 atoms, 32 k-points, further k-points of its own for the field's response): 18 s on 16 vCPUs (AMD EPYC).", "phonopy, phonon spectrum and thermal properties from given force constants (22 atoms): 6 s on 4 vCPUs (AMD EPYC).", "phonopy, phonon density of states from given force constants (22 atoms): 4 s on 4 vCPUs (AMD EPYC).", "Together these used 7.6 vCPU-hours."]}}